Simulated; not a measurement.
{"formula": "C8H8Br2F2", "space_group": "P2_1/c", "property": "band gap", "method": {"name": "HSE06, without phonons or spin–orbit coupling, but for the values that name the coupling", "program": "dft", "known_error": "In our tests on crystals of molecules or rare-gas atoms, HSE06's gap was 2 to 4.6 eV narrower than our G₀W₀'s and 3.8 narrower than one measured band gap, though 0.3 above one edge of absorption."}, "structure": {"cell": {"a": 6.103, "b": 6.289, "c": 11.881, "beta": 109.32}, "sites": [["C", "4e", 0.0881, 0.0297, 0.3977], ["C", "4e", 0.1032, 0.1343, 0.608], ["C", "4e", 0.1542, 0.5603, 0.1815], ["C", "4e", 0.1947, 0.1687, 0.5058], ["H", "4e", 0.0983, 0.2241, 0.159], ["H", "4e", 0.1673, 0.1648, 0.9785], ["H", "4e", 0.2045, 0.5167, 0.8499], ["H", "4e", 0.3828, 0.1435, 0.538], ["Br", "4e", 0.3481, 0.7184, 0.6534], ["F", "4e", 0.1996, 0.5376, 0.302]], "relaxed_in": "r²SCAN+rVV10", "starting_structure": "a measured one from the Crystallography Open Database"}, "values": {"band_gap_eV": 6.15, "gap_type": "direct", "valence_top_at": "Γ", "conduction_bottom_at": "Γ", "least_direct_gap_eV": 6.15, "band_gap_with_spin_orbit_eV": 6.13}, "ground_state": {"method": "r²SCAN+rVV10", "program": "dft", "energy_above_hull_meV_per_atom": 263, "band_gap_eV": 5.04, "magnetic_order": "none"}, "notes_on_the_results": {"notes": ["The gap with spin–orbit coupling is HSE06's, less the 0.02 eV that the coupling takes from the gap in r²SCAN on this structure.", "The remaining notes are on the crystal's structure and ground state.", "Its volume ends 7% smaller than in the measured structure from which it began. The calculation leaves out thermal and zero-point expansion."]}, "run_times": {"this_property": ["HSE06 single point with band energies (40 atoms, 12 k-points, bands at 7 k-points): 20 s on 16 vCPUs (AMD EPYC).", "r²SCAN single point (40 atoms, 24 k-points): 11 s on 4 vCPUs (AMD EPYC).", "r²SCAN single point (40 atoms, 90 k-points): 11 s on 16 vCPUs (AMD EPYC).", "r²SCAN single point with band energies, 2 runs (40 atoms, 24 k-points): 6 s (bands at 6 k-points) and 14 s (bands at 72 k-points) on 16 vCPUs (AMD EPYC).", "r²SCAN+SOC single point with band energies (40 atoms, 24 k-points, with a search for the band edges over many further k-points): 12 s on 16 vCPUs (AMD EPYC).", "Together these used 18 vCPU-minutes.", "Of these, the runs added for a study of the band edges with spin–orbit coupling (methods run: r²SCAN, r²SCAN+SOC) used 12 vCPU-minutes.", "A calculation may also rest on runs that weren't added for it."]}}